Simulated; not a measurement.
{"formula": "Ba3AcIr2O9", "space_group": "P6_3/mmc", "property": "Mössbauer parameters", "of": {"nucleus": "193Ir"}, "method": {"name": "r²SCAN", "program": "dft", "known_error": "These runs use the DFT code's usual PAW data, as the ground state did."}, "notes": ["The hyperfine field rests on the calculated magnetic order, leaves out its orbital and dipolar parts, which can be as large, and isn't given as a value. It has hardly been tested at this nucleus, and may be several times off.", "Spin–orbit coupling is left out, which can move the gradients at and beside Ir. In our tests it moved some heavy elements' by next to nothing, and Bi's in Bi₂Se₃ by over half.", "The gradients are those of the magnetic state, whose order, uneven filling of the orbitals or slight distortion can give a site a gradient or an asymmetry that the structure's symmetry forbids.", "The remaining notes are on the crystal's structure and ground state.", "Without a U, r²SCAN can turn an insulating oxide or halide with moments into a metal.", "r²SCAN can give a metal moments that are too large, or that the real one lacks, and can choose the wrong order."], "caution": "The crystal's structure or ground state is in some doubt; see the notes after the results.", "structure": {"cell": {"a": 5.951, "c": 15.624}, "sites": [["Ba", "2b", 0, 0, 0.25], ["Ba", "4f", "1/3", "2/3", 0.1164], ["Ac", "2a", 0, 0, 0], ["Ir", "4f", "1/3", "2/3", 0.6706], ["O", "6h", 0.5071, 0.0142, 0.25], ["O", "12k", 0.1784, 0.3568, 0.6003]], "relaxed_in": "r²SCAN", "starting_structure": "a guess, made by putting other elements into another crystal's structure, and relaxing or resizing it with learned potentials"}, "values": {"sites": {"Ir": {"isomer_shift_mm_per_s": -0.3, "quadrupole_splitting_mm_per_s": 4.75, "Vzz_1e21_V_per_m2": 30.8, "asymmetry": 0, "Vzz_axis": "along c", "contact_hyperfine_field_T": null}}}, "ground_state": {"method": "r²SCAN", "program": "dft", "energy_above_hull_meV_per_atom": 0, "magnetic_order": "ferromagnetic", "kind_of_order_is_decided_in_this_method": false}, "notes_on_the_results": {"notes": ["The parameters are for atoms at rest. Velocities are for the γ ray of 73 keV. The splitting has the sign of eQVzz, for the ground level's tabulated quadrupole moment Q of +751 mb (Stone, IAEA, INDC(NDS)-0833, 2021).", "At Ir the calculation gives a contact hyperfine field of −12.2 T, counted as positive along the crystal's net spin moment.", "By Löwdin's projections in the DFT code, Ir's d orbitals hold 6.93 electrons, and dxy + dx²−y² − (dxz + dyz)/2 − dz² is +0.40, with z along the axis of Vzz. These counts move charge from anions to cations, so they compare only between sites with like neighbours, and to about 0.03 electron. A positive imbalance makes Vzz more positive, but uneven p orbitals, which aren't counted, often outweigh it.", "The isomer shift is against Ir metal, from the density at the nucleus by a straight line that is fitted to the measured shifts of 7 sites. So few sites make the known error itself unsure, and five of them are complex ions, which we calculated in salts of our own choice.", "The remaining notes are on the crystal's structure and ground state.", "The magnetic order is undecided, since the lowest states are too close to rank with confidence.", "The Ir ions lie on a symmetry axis and, by a rough count from the net moment, may have their d level partly filled. Uniform strains that split it led to no clearly lower state, but no run started from a Jahn–Teller distortion that alternates from ion to ion. So r²SCAN could have missed a gap that needs such a distortion, or an order of the orbitals or charges.", "Spin–orbit coupling takes the ground state's density of states at the Fermi level from 0.34 to 0.45 per eV per atom."]}, "run_times": {"this_property": ["r²SCAN single point with electric field gradients (30 atoms, 324 k-points, spin-polarised): 91 s on 16 vCPUs (Intel Xeon).", "r²SCAN single point with electric field gradients on a coarser k-mesh as a check (30 atoms, 147 k-points, spin-polarised): 3.1 min on 4 vCPUs (Intel Xeon).", "r²SCAN single point (30 atoms, 324 k-points, spin-polarised): 1.8 min on 16 vCPUs (Intel Xeon).", "Together these used 65 vCPU-minutes."]}}